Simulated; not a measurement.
{"formula": "Na2SrZn2O4", "space_group": "C2/m", "property": "electric field gradients and quadrupole couplings", "method": {"name": "r²SCAN", "program": "dft", "known_error": "In our tests on 74 crystals, 83 quadrupole couplings of various elements lay typically 10% from the measured ones, and within 25% four times in five, though small ones can be far off."}, "notes": ["The gradients are for atoms at rest. Vzz is the tensor's principal value of largest size. A coupling is the size of eQVzz/h, for the isotope's tabulated quadrupole moment Q (Stone, IAEA, INDC(NDS)-0833, 2021). A site's number counts its element's sites in the structure's order.", "The remaining notes are on the crystal's structure and ground state.", "The gap of an oxide of Zn, Cd, In or tetravalent Sn in r²SCAN is often half the real one."], "values": {"sites": {"Na": {"Vzz_1e21_V_per_m2": 2.0, "asymmetry": 0.24, "Vzz_axis": "at 86° to its shortest bond (to O)", "isotope": "23Na", "quadrupole_coupling_size_MHz": 5.04, "highest_NQR_line_MHz": 2.54}, "Sr": {"Vzz_1e21_V_per_m2": -8.13, "asymmetry": 0.67, "isotope": "87Sr", "quadrupole_coupling_size_MHz": 60.0, "highest_NQR_line_MHz": 9.62}, "Zn": {"Vzz_1e21_V_per_m2": -12.0, "asymmetry": 0.12, "isotope": "67Zn", "quadrupole_coupling_size_MHz": 35.5, "highest_NQR_line_MHz": 10.6}, "O1": {"Vzz_1e21_V_per_m2": -2.4, "asymmetry": 0.38, "isotope": "17O", "quadrupole_coupling_size_MHz": 1.48, "highest_NQR_line_MHz": 0.433}, "O2": {"Vzz_1e21_V_per_m2": 7.96, "asymmetry": 0.15, "isotope": "17O", "quadrupole_coupling_size_MHz": 4.93, "highest_NQR_line_MHz": 1.47}}}, "structure": {"cell": {"a": 11.215, "b": 3.436, "c": 8.399, "beta": 126.31}, "sites": [["Na", "4i", 0.1781, 0, 0.7886], ["Sr", "2a", 0, 0, 0], ["Zn", "4i", 0.3694, 0, 0.6229], ["O", "4i", 0.2316, 0, 0.3412], ["O", "4i", 0.4336, 0, 0.149]], "relaxed_in": "r²SCAN", "starting_structure": "a calculated one from the Alexandria database"}, "ground_state": {"method": "r²SCAN", "program": "dft", "energy_above_hull_meV_per_atom": 47, "magnetic_order": "none"}, "run_times": {"this_property": ["r²SCAN single point with electric field gradients (9 atoms, 300 k-points): 18 s on 4 vCPUs (Intel Xeon)."]}}